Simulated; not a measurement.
{"formula": "Te2SO4F6", "space_group": "P2_12_12_1", "property": "Pockels effect", "method": {"name": "r²SCAN perturbation theory for χ⁽²⁾, the Raman tensors, the Born charges and the vibrations at Γ, in a clamped cell at 0 K and at low optical frequency", "program": "The DFT code, with our own scripts for combining those by Veithen, Gonze and Ghosez's formula", "known_error": "In our tests on ten bulk crystals with gaps over 1.5 eV in r²SCAN, a main entry was typically 16% from the measured one and 0.6 to 1.3 times it, but three or four times off against films of AlN and GaN, and other entries were rougher."}, "notes": ["r is in Voigt's notation, with x, y and z along a, b and c. Symmetry gives the entries that aren't listed, and all change sign in the inverted crystal.", "Each largest value is over all polarisations of the light and directions of the field. The field's sense, which isn't given, is the one that makes r positive, and its parts' signs follow that.", "A field E changes the refractive index n by −n³rE/2.", "The values leave out spin–orbit coupling.", "The remaining notes are on the crystal's structure and ground state.", "The gap in r²SCAN is typically 20 to 30% too narrow, by our tests.", "With spin–orbit coupling a gap in r²SCAN is usually too narrow, so it needn't be nearer the real one than the gap without."], "caution": "The crystal's structure or ground state is in some doubt; see the notes after the results.", "values": {"largest_r_pm_per_V": 2.36, "largest_n3r_pm_per_V": 10.8, "largest_n3r_over_the_permittivity_along_the_field_pm_per_V": 1.87, "of_the_largest_r": {"light_polarised": "at θ = 45° from z and φ = 90° from x", "field": "along a", "electrons_part_pm_per_V": 0.49, "ions_part_pm_per_V": 1.87, "clamped_permittivity_along_the_field": 5.79, "vibrations_that_give_most": [{"frequency_cm-1": 1047, "part_pm_per_V": 0.39, "kinetic_energy": "55% on O and 44% on S"}, {"frequency_cm-1": 58, "part_pm_per_V": 0.38, "kinetic_energy": "40% on F, 38% on Te and 21% on O"}, {"frequency_cm-1": 42, "part_pm_per_V": 0.34, "kinetic_energy": "41% on Te, 26% on F and 23% on O"}]}, "r_pm_per_V": {"r41": -2.36, "r63": -0.63, "r52": -0.25}, "electrons_parts_pm_per_V": {"r41": -0.49, "r63": -0.55, "r52": -0.54}, "ions_parts_pm_per_V": {"r41": -1.87, "r63": -0.07, "r52": 0.29}, "refractive_indices_for_light_polarised": {"along a": 1.576, "along b": 1.651, "along c": 1.671}}, "structure": {"cell": {"a": 9.019, "b": 9.086, "c": 9.698}, "sites": [["Te", "4a", 0.0446, 0.1529, 0.0336], ["Te", "4a", 0.0632, 0.6724, 0.9165], ["S", "4a", 0.1597, 0.4589, 0.2165], ["O", "4a", 0.0445, 0.3508, 0.1754], ["O", "4a", 0.1327, 0.5081, 0.3604], ["O", "4a", 0.1586, 0.5865, 0.1229], ["O", "4a", 0.1915, 0.6108, 0.7138], ["F", "4a", -0.0067, 0.9766, 0.6027], ["F", "4a", 0.0857, 0.9704, 0.9406], ["F", "4a", 0.0656, 0.2213, 0.7298], ["F", "4a", 0.1057, 0.2005, 0.4721], ["F", "4a", 0.1515, 0.0767, 0.1805], ["F", "4a", 0.2297, 0.2195, 0.9672]], "relaxed_in": "r²SCAN", "starting_structure": "a calculated one from the Materials Project"}, "ground_state": {"method": "r²SCAN", "program": "dft", "energy_above_hull_meV_per_atom": 0, "magnetic_order": "none"}, "notes_on_the_results": {"notes": ["The electrons' response keeps r²SCAN's own gap, which is about 4.7 eV on its k-mesh, though a mesh can miss the band edges. The cell is clamped, as above its acoustic resonances, so the part that a piezoelectric strain adds is left out.", "An assumed error of 0.06 eV/Å² in the force constants could change the largest r by about 0.27 pm/V.", "The product n³r is largest for about the same light and field as r.", "The ratio of n³r to the clamped permittivity along the field is largest for about the same light and field as r.", "The remaining notes are on the crystal's structure and ground state.", "The ground state's band edges weren't searched for again with spin–orbit coupling, so its gap with that may be too wide."]}, "run_times": {"this_property": ["r²SCAN DFPT Raman tensors and χ⁽²⁾ with their ground state (52 atoms, 2×2×2 k-mesh, further k-points of its own for the field's response): 18 min on 16 vCPUs (Intel Xeon).", "r²SCAN DFPT Γ-point phonons, permittivity and Born charges with their ground state (52 atoms, 3×3×3 k-mesh, further k-points of its own for the field's response): 9.3 min on 16 vCPUs (AMD EPYC).", "Together these used 7.2 vCPU-hours."]}}